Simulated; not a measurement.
{"material": "YTe on diamond(001)", "family": "contacts to diamond", "design": {"semiconductor": "diamond", "face": "(001)", "contact": "YTe", "termination": null}, "name": "YTe on diamond(001)", "semiconductor": "diamond", "semiconductor_face": "(001)", "contact": "YTe", "contact_structure": "relaxed from COD 9008769", "contact_space_group": "Fm-3m", "spin": "none, so any magnetic order is left out", "terminating_element": null, "segregated_element": null, "method": "Periodic cells of alternating semiconductor and contact, each with two interfaces and its own orientation of the contact, which takes the strain. The learned potential PET-MAD chose each cell's endings and arrangement. Our DFT code then relaxed all but the semiconductor's middle in r²SCAN (PAW, 480 eV). A barrier joins r²SCAN's Fermi level to the bulk's HSE06 band edges through the electrostatic potential in that middle, with spin–orbit coupling in the valence edge. It and the interface energy are means of the cell's two interfaces. The interface energy is against the bulk semiconductor and the strained contact, whose strain energy is the learned potential's, at the chemical potentials given, which are in the middle of any range that is left free, and against the pure element for any added atoms. That with no reservoir has each cell at the potentials that favour it least, of those that the two crystals allow. A relaxation has settled once its forces are under 0.12 eV/Å and the next step promises under 0.03 eV, or once they are under 0.35 eV/Å and two steps have gained under 0.03 eV.", "check_against_measurements": {"summary": "This method failed its comparison with measurements on such contacts. Against published hole barriers of 38 contacts on bare or terminated diamond, it was 0.62 eV off (root mean square), and 0.31 eV too high on average. The difference between two contacts or terminations was 0.66 eV off, which ties with the 0.67 eV of predicting none. Compounds and interface energies are unchecked. That comparison came before terminated faces were made to keep their order, and a rerun of most of those cases was no better. The calculated gap is 5.30 eV, against a measured 5.47 (as quoted by Baumann and Nemanich, Journal of Applied Physics 83, 2072, 1998). So these values are this method's, and aren't known to be a real contact's.", "properties": {}}, "notes": ["with one cell, the barrier is that of the arrangement found, and another search could give a different one", "every interface is clean and at 0 K; the search lets the outer 3 to 4 Å of each crystal mix, which for a reactive metal can take up most or all of the contact, as that may be only 11 Å thick", "the search is short and can miss the lowest arrangement, and the barriers have no image lowering or band bending", "the k-mesh is shifted to leave out the zone's centre, so states at a band's very edge aren't sampled; a negative barrier means that the Fermi level lies in the band, and its size is rough", "VASP supplied the band edges' small steps from the k-mesh to the true extrema, and the spin–orbit shift"], "electron_barrier_eV": 4.1, "hole_barrier_eV": 1.2, "hse06_band_gap_eV": 5.3, "interface_energy_J_per_m2": 3.72, "interface_energy_with_no_reservoir_J_per_m2": 4.58, "values_are": "means over the cells", "cells_without_a_result": 0, "barrier_standard_error_eV": 0.14, "barrier_standard_error_is": "from the 0.14 eV by which such a contact's cells usually scatter", "chemical_potentials_against_the_elements_eV": {"C": 0.0, "Y": -1.54, "Te": -1.54}, "cells": [{"contact_face": "(110)", "contact_strains_percent": [6.1, 0.0], "area_angstrom2": 57.1, "formula": "C178Te12Y16", "electron_barrier_eV": 4.1, "hole_barrier_eV": 1.2, "interface_energy_J_per_m2": 3.72, "k_mesh": [4, 4, 1], "largest_force_eV_per_angstrom": 0.323, "relaxation_settled": true, "thickest_mixed_layer_angstrom": 0.0, "contact_atoms": 28, "contact_atoms_over_3.6_angstrom_from_the_semiconductors": 19, "structure_from_the_learned_potential": {"lattice_angstrom": [[-7.553, 0.0, 0.0], [-2.518, -7.553, 0.0], [4.276, 1.917, 33.692]], "species": ["Te", "Te", "Y", "Y", "Y", "Y", "C", "C", "C", "C", "C", "C", "C", "C", "C", "C", "C", "C", "C", "C", "C", "C", "C", "C", "C", "C", "C", "C", "C", "C", "C", "C", "C", "C", "C", "C", "C", "C", "C", "C", "C", "C", "C", "C", "C", "C", "C", "C", "C", "C", "C", "C", "C", "C", "C", "C", "C", "C", "C", "C", "C", "C", "C", "C", "C", "C", "C", "C", "C", "C", "C", "C", "C", "C", "C", "C", "C", "C", "C", "C", "C", "C", "C", "C", "C", "C", "C", "C", "C", "C", "C", "C", "C", "C", "C", "C", "C", "C", "C", "C", "C", "C", "C", "C", "C", "C", "C", "C", "C", "C", "C", "C", "C", "C", "C", "C", "C", "C", "C", "C", "C", "C", "C", "C", "C", "C", "C", "C", "C", "C", "C", "C", "C", "C", "C", "C", "C", "C", "C", "C", "C", "C", "C", "C", "C", "C", "C", "C", "C", "C", "C", "C", "C", "C", "C", "C", "C", "C", "C", "C", "C", "C", "C", "C", "C", "C", "C", "C", "C", "C", "C", "C", "C", "C", "C", "C", "C", "C", "C", "C", "C", "C", "C", "C", "Y", "Y", "Y", "Y", "Te", "Te", "Y", "Y", "Te", "Te", "Y", "Y", "Te", "Te", "Y", "Y", "Te", "Te", "Y", "Y", "Te", "Te"], "cartesian_positions_angstrom": [[-8.837, -6.115, -12.985], [-4.191, -2.614, -12.997], [-6.169, -4.744, -11.572], [-1.573, -2.886, -11.233], [-3.61, -7.186, -11.197], [-5.123, -0.621, -10.788], [-7.488, -1.215, -9.902], [-2.592, -1.245, -9.884], [-7.557, -4.248, -9.722], [-5.043, -5.831, -9.696], [-2.525, -4.265, -9.682], [-7.523, -5.882, -9.704], [-5.031, -4.187, -9.68], [-2.511, -5.827, -9.673], [-1.255, -1.24, -9.054], [-3.679, -1.25, -8.927], [-6.37, -1.286, -8.939], [-3.778, -3.868, -8.89], [-8.806, -6.198, -8.892], [-6.297, -3.88, -8.888], [-8.802, -3.904, -8.879], [-3.776, -6.181, -8.868], [-6.284, -6.186, -8.859], [-3.774, -2.526, -8.084], [-6.304, -2.541, -8.084], [-8.818, -7.545, -8.082], [-1.248, -2.552, -8.083], [-3.776, -7.521, -8.068], [-6.284, -7.534, -8.062], [-8.801, -5.056, -7.879], [-3.781, -5.019, -7.876], [-6.289, -5.029, -7.873], [-5.037, -2.515, -7.167], [-7.561, -2.533, -7.153], [-2.521, -7.548, -7.152], [-7.553, -7.551, -7.156], [-2.505, -2.526, -7.158], [-5.021, -7.544, -7.145], [-2.517, -5.038, -7.039], [-5.031, -5.029, -7.032], [-7.547, -5.045, -7.039], [-7.55, -1.265, -6.26], [-5.033, -1.26, -6.262], [-2.512, -1.258, -6.259], [-5.04, -3.754, -6.217], [-2.517, -6.309, -6.21], [-2.514, -3.763, -6.21], [-7.559, -6.313, -6.206], [-5.031, -6.304, -6.205], [-7.552, -3.772, -6.208], [-6.291, -1.259, -5.359], [-3.774, -1.262, -5.358], [-1.253, -1.265, -5.355], [-3.782, -3.761, -5.336], [-8.816, -6.31, -5.324], [-6.292, -3.76, -5.326], [-3.771, -6.31, -5.325], [-6.296, -6.309, -5.33], [-1.257, -3.766, -5.33], [-6.296, -0.007, -4.448], [-3.774, -0.004, -4.449], [-6.296, -2.512, -4.448], [-3.777, -7.559, -4.447], [-1.26, -2.521, -4.446], [-3.775, -2.519, -4.449], [-6.294, -5.035, -4.443], [-8.811, -5.034, -4.441], [-3.778, -5.035, -4.447], [-2.518, -5.036, -3.561], [-2.518, -2.518, -3.561], [-7.553, -5.036, -3.561], [-7.553, -2.518, -3.561], [-7.553, 0.0, -3.561], [-5.036, -5.036, -3.561], [-5.036, -2.518, -3.561], [-5.036, 0.0, -3.561], [-2.518, 0.0, -3.561], [-2.518, -3.777, -2.67], [-2.518, -1.259, -2.67], [-7.553, -3.777, -2.67], [-7.553, -1.259, -2.67], [-2.518, -6.294, -2.67], [-5.036, -3.777, -2.67], [-5.036, -1.259, -2.67], [-7.553, -6.294, -2.67], [-5.036, -6.294, -2.67], [-8.812, -6.294, -1.78], [-1.259, -3.777, -1.78], [-6.294, -6.294, -1.78], [-6.294, -3.777, -1.78], [-6.294, -1.259, -1.78], [-3.777, -6.294, -1.78], [-3.777, -3.777, -1.78], [-3.777, -1.259, -1.78], [-1.259, -1.259, -1.78], [-8.812, -5.036, -0.89], [-1.259, -2.518, -0.89], [-6.294, -5.036, -0.89], [-6.294, -2.518, -0.89], [-6.294, 0.0, -0.89], [-3.777, -5.036, -0.89], [-3.777, -2.518, -0.89], [-3.777, 0.0, -0.89], [-1.259, 0.0, -0.89], [-7.553, -7.553, 0.0], [-7.553, -5.036, 0.0], [-5.036, -7.553, 0.0], [-5.036, -5.036, 0.0], [-5.036, -2.518, 0.0], [-2.518, -7.553, 0.0], [-2.518, -5.036, 0.0], [-2.518, -2.518, 0.0], [-7.553, -2.518, 0.0], [-7.553, -6.294, 0.89], [-7.553, -3.777, 0.89], [-5.036, -6.294, 0.89], [-5.036, -3.777, 0.89], [-5.036, -1.259, 0.89], [-2.518, -6.294, 0.89], [-2.518, -3.777, 0.89], [-2.518, -1.259, 0.89], [-7.553, -1.259, 0.89], [-3.777, -1.259, 1.78], [-6.294, -6.294, 1.78], [-1.259, -1.259, 1.78], [-3.777, -6.294, 1.78], [-3.777, -3.777, 1.78], [-6.294, -1.259, 1.78], [-8.812, -6.294, 1.78], [-8.812, -3.777, 1.78], [-6.294, -3.777, 1.78], [-6.294, -7.553, 2.67], [-6.294, -5.036, 2.67], [-3.777, -7.553, 2.67], [-3.777, -5.036, 2.67], [-3.777, -2.518, 2.67], [-8.812, -7.553, 2.67], [-8.812, -5.036, 2.67], [-1.259, -2.518, 2.67], [-6.294, -2.518, 2.67], [-2.518, -2.518, 3.561], [-2.518, 0.0, 3.561], [-7.553, -2.518, 3.561], [-2.518, -7.553, 3.561], [-2.518, -5.036, 3.561], [-5.036, -2.518, 3.561], [-7.553, -7.553, 3.561], [-7.553, -5.036, 3.561], [-5.036, -5.036, 3.561], [-5.031, -1.262, 4.431], [-2.536, -1.259, 4.437], [-7.54, -1.256, 4.442], [-2.534, -6.296, 4.449], [-5.04, -3.76, 4.458], [-2.489, -3.781, 4.458], [-7.54, -6.305, 4.454], [-5.032, -6.294, 4.447], [-7.557, -3.773, 4.462], [-1.267, -1.258, 5.277], [-8.862, -6.311, 5.305], [-6.232, -1.258, 5.329], [-3.719, -3.757, 5.31], [-3.836, -1.256, 5.341], [-6.227, -6.297, 5.355], [-6.356, -3.776, 5.366], [-3.794, -6.271, 5.396], [-8.789, -3.792, 5.413], [-8.759, -5.115, 6.194], [-3.832, -4.943, 6.191], [-6.296, -0.008, 6.241], [-3.772, -2.523, 6.242], [-1.274, -0.065, 6.259], [-6.291, -2.518, 6.261], [-6.294, -7.548, 6.261], [-6.29, -5.034, 6.262], [-1.249, -2.441, 6.27], [-7.6, -5.448, 7.034], [-2.547, -2.209, 7.069], [-5.004, -2.931, 7.087], [-7.558, -7.165, 7.087], [-7.554, -0.366, 7.096], [-4.966, -4.601, 7.099], [-2.535, -0.344, 7.098], [-7.548, -2.118, 7.11], [-2.564, -5.47, 8.057], [-5.834, -1.391, 8.582], [-6.24, -5.898, 8.764], [-1.533, -1.5, 8.93], [-8.546, -4.275, 10.495], [-3.836, -0.74, 10.798], [-7.52, -6.2, 12.736], [-2.38, -2.652, 12.76], [-7.484, -0.692, 12.319], [-4.932, -4.504, 12.409], [-3.771, -6.455, 14.494], [-6.32, -2.652, 14.483], [-3.757, -0.714, 14.738], [-8.793, -4.489, 14.87], [-7.222, -6.22, 16.88], [-2.253, -2.371, 16.912], [-7.288, -0.584, 16.604], [-4.773, -4.344, 16.581], [-3.59, -6.274, 18.634], [-6.1, -2.538, 18.648], [-3.611, -0.559, 19.085], [-8.561, -4.422, 19.074]]}, "structure_relaxed_in_r2scan": {"lattice_angstrom": [[-7.553, 0.0, 0.0], [-2.518, -7.553, 0.0], [4.159, 1.781, 33.769]], "species": ["Te", "Te", "Y", "Y", "Y", "Y", "C", "C", "C", "C", "C", "C", "C", "C", "C", "C", "C", "C", "C", "C", "C", "C", "C", "C", "C", "C", "C", "C", "C", "C", "C", "C", "C", "C", "C", "C", "C", "C", "C", "C", "C", "C", "C", "C", "C", "C", "C", "C", "C", "C", "C", "C", "C", "C", "C", "C", "C", "C", "C", "C", "C", "C", "C", "C", "C", "C", "C", "C", "C", "C", "C", "C", "C", "C", "C", "C", "C", "C", "C", "C", "C", "C", "C", "C", "C", "C", "C", "C", "C", "C", "C", "C", "C", "C", "C", "C", "C", "C", "C", "C", "C", "C", "C", "C", "C", "C", "C", "C", "C", "C", "C", "C", "C", "C", "C", "C", "C", "C", "C", "C", "C", "C", "C", "C", "C", "C", "C", "C", "C", "C", "C", "C", "C", "C", "C", "C", "C", "C", "C", "C", "C", "C", "C", "C", "C", "C", "C", "C", "C", "C", "C", "C", "C", "C", "C", "C", "C", "C", "C", "C", "C", "C", "C", "C", "C", "C", "C", "C", "C", "C", "C", "C", "C", "C", "C", "C", "C", "C", "C", "C", "C", "C", "C", "C", "Y", "Y", "Y", "Y", "Te", "Te", "Y", "Y", "Te", "Te", "Y", "Y", "Te", "Te", "Y", "Y", "Te", "Te", "Y", "Y", "Te", "Te"], "cartesian_positions_angstrom": [[-8.891, -6.066, -13.012], [-4.209, -2.59, -13.037], [-6.172, -4.708, -11.588], [-1.576, -2.909, -11.249], [-3.61, -7.116, -11.212], [-5.128, -0.587, -10.908], [-7.471, -1.205, -9.953], [-2.612, -1.289, -9.916], [-7.558, -4.234, -9.728], [-5.054, -5.853, -9.706], [-2.537, -4.268, -9.683], [-7.532, -5.905, -9.737], [-5.033, -4.165, -9.706], [-2.514, -5.82, -9.651], [-1.239, -1.238, -9.052], [-3.667, -1.264, -8.902], [-6.371, -1.272, -8.929], [-3.783, -3.874, -8.898], [-8.81, -6.208, -8.899], [-6.295, -3.877, -8.889], [-8.807, -3.897, -8.884], [-3.789, -6.193, -8.866], [-6.295, -6.2, -8.881], [-3.783, -2.542, -8.086], [-6.294, -2.538, -8.09], [-8.815, -7.541, -8.078], [-1.249, -2.549, -8.097], [-3.783, -7.522, -8.076], [-6.291, -7.536, -8.073], [-8.796, -5.055, -7.894], [-3.791, -5.024, -7.889], [-6.295, -5.04, -7.893], [-5.037, -2.527, -7.163], [-7.556, -2.526, -7.164], [-2.523, -7.544, -7.16], [-7.552, -7.552, -7.16], [-2.503, -2.527, -7.168], [-5.028, -7.548, -7.152], [-2.516, -5.037, -7.054], [-5.039, -5.03, -7.04], [-7.55, -5.038, -7.044], [-7.554, -1.259, -6.272], [-5.041, -1.262, -6.268], [-2.512, -1.261, -6.269], [-5.037, -3.759, -6.212], [-2.517, -6.308, -6.216], [-2.512, -3.765, -6.219], [-7.551, -6.314, -6.214], [-5.032, -6.306, -6.212], [-7.552, -3.765, -6.212], [-6.296, -1.262, -5.358], [-3.778, -1.256, -5.364], [-1.256, -1.263, -5.359], [-3.774, -3.758, -5.34], [-8.811, -6.315, -5.332], [-6.293, -3.759, -5.332], [-3.772, -6.312, -5.33], [-6.292, -6.312, -5.332], [-1.256, -3.758, -5.336], [-6.296, -0.009, -4.448], [-3.775, -0.005, -4.448], [-6.297, -2.515, -4.449], [-3.777, -7.562, -4.447], [-1.259, -2.515, -4.448], [-3.775, -2.512, -4.455], [-6.295, -5.037, -4.452], [-8.811, -5.034, -4.456], [-3.778, -5.033, -4.454], [-2.518, -5.036, -3.561], [-2.518, -2.518, -3.561], [-7.553, -5.036, -3.561], [-7.553, -2.518, -3.561], [-7.553, 0.0, -3.561], [-5.036, -5.036, -3.561], [-5.036, -2.518, -3.561], [-5.036, 0.0, -3.561], [-2.518, 0.0, -3.561], [-2.518, -3.777, -2.67], [-2.518, -1.259, -2.67], [-7.553, -3.777, -2.67], [-7.553, -1.259, -2.67], [-2.518, -6.294, -2.67], [-5.036, -3.777, -2.67], [-5.036, -1.259, -2.67], [-7.553, -6.294, -2.67], [-5.036, -6.294, -2.67], [-8.812, -6.294, -1.78], [-1.259, -3.777, -1.78], [-6.294, -6.294, -1.78], [-6.294, -3.777, -1.78], [-6.294, -1.259, -1.78], [-3.777, -6.294, -1.78], [-3.777, -3.777, -1.78], [-3.777, -1.259, -1.78], [-1.259, -1.259, -1.78], [-8.812, -5.036, -0.89], [-1.259, -2.518, -0.89], [-6.294, -5.036, -0.89], [-6.294, -2.518, -0.89], [-6.294, 0.0, -0.89], [-3.777, -5.036, -0.89], [-3.777, -2.518, -0.89], [-3.777, 0.0, -0.89], [-1.259, 0.0, -0.89], [-7.553, -7.553, 0.0], [-7.553, -5.036, 0.0], [-5.036, -7.553, 0.0], [-5.036, -5.036, 0.0], [-5.036, -2.518, 0.0], [-2.518, -7.553, 0.0], [-2.518, -5.036, 0.0], [-2.518, -2.518, 0.0], [-7.553, -2.518, 0.0], [-7.553, -6.294, 0.89], [-7.553, -3.777, 0.89], [-5.036, -6.294, 0.89], [-5.036, -3.777, 0.89], [-5.036, -1.259, 0.89], [-2.518, -6.294, 0.89], [-2.518, -3.777, 0.89], [-2.518, -1.259, 0.89], [-7.553, -1.259, 0.89], [-3.777, -1.259, 1.78], [-6.294, -6.294, 1.78], [-1.259, -1.259, 1.78], [-3.777, -6.294, 1.78], [-3.777, -3.777, 1.78], [-6.294, -1.259, 1.78], [-8.812, -6.294, 1.78], [-8.812, -3.777, 1.78], [-6.294, -3.777, 1.78], [-6.294, -7.553, 2.67], [-6.294, -5.036, 2.67], [-3.777, -7.553, 2.67], [-3.777, -5.036, 2.67], [-3.777, -2.518, 2.67], [-8.812, -7.553, 2.67], [-8.812, -5.036, 2.67], [-1.259, -2.518, 2.67], [-6.294, -2.518, 2.67], [-2.518, -2.518, 3.561], [-2.518, 0.0, 3.561], [-7.553, -2.518, 3.561], [-2.518, -7.553, 3.561], [-2.518, -5.036, 3.561], [-5.036, -2.518, 3.561], [-7.553, -7.553, 3.561], [-7.553, -5.036, 3.561], [-5.036, -5.036, 3.561], [-5.032, -1.261, 4.437], [-2.534, -1.256, 4.449], [-7.546, -1.258, 4.443], [-2.541, -6.297, 4.448], [-5.041, -3.764, 4.455], [-2.497, -3.774, 4.453], [-7.552, -6.304, 4.452], [-5.032, -6.3, 4.456], [-7.563, -3.772, 4.457], [-1.266, -1.261, 5.293], [-8.873, -6.311, 5.315], [-6.241, -1.266, 5.335], [-3.726, -3.766, 5.306], [-3.824, -1.262, 5.356], [-6.247, -6.295, 5.352], [-6.354, -3.781, 5.36], [-3.792, -6.28, 5.394], [-8.794, -3.787, 5.4], [-8.766, -5.102, 6.192], [-3.831, -4.957, 6.18], [-6.297, -0.008, 6.244], [-3.772, -2.543, 6.25], [-1.277, -0.066, 6.268], [-6.297, -2.522, 6.255], [-6.29, -7.544, 6.27], [-6.298, -5.038, 6.267], [-1.257, -2.452, 6.27], [-7.626, -5.464, 7.056], [-2.545, -2.321, 7.08], [-5.01, -2.945, 7.085], [-7.557, -7.171, 7.092], [-7.55, -0.344, 7.105], [-4.971, -4.608, 7.098], [-2.53, -0.243, 7.121], [-7.536, -2.127, 7.112], [-2.597, -5.473, 8.116], [-5.725, -1.411, 8.598], [-6.241, -5.823, 8.79], [-1.5, -1.506, 8.865], [-8.539, -4.317, 10.512], [-3.736, -0.675, 10.782], [-7.51, -6.254, 12.732], [-2.401, -2.635, 12.723], [-7.475, -0.676, 12.352], [-4.923, -4.486, 12.392], [-3.67, -6.333, 14.549], [-6.202, -2.585, 14.531], [-3.686, -0.68, 14.755], [-8.728, -4.436, 14.82], [-7.473, -6.358, 16.864], [-2.45, -2.57, 16.897], [-7.479, -0.696, 16.637], [-4.956, -4.463, 16.642], [-3.69, -6.333, 18.704], [-6.21, -2.577, 18.698], [-3.72, -0.645, 19.062], [-8.681, -4.492, 19.104]]}}], "notes_on_the_results": {"notes": ["the search could add or remove atoms at the chemical potentials given, as if from a reservoir, and the interface energy includes what that gained; had the two crystals been their only source, with pure elements left over, the same cells would give 4.58 J/m², or less if those elements reacted in turn"]}, "run_times": ["structure search with the learned potential PET-MAD (206 atoms): 1,382 s on 16 vCPUs (AMD EPYC).", "r²SCAN relaxation in our DFT code (206 atoms): 463 s on 16 vCPUs (Intel Xeon).", "r²SCAN single point in our DFT code (206 atoms): 862 s on 16 vCPUs (Intel Xeon)."]}